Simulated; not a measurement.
{"formula": "AgIO3", "space_group": "Pbca", "property": "relaxed structure and ground state", "method": {"name": "revPBE", "program": "dft", "in_general": "The crystal is relaxed with density functional theory in a plane-wave PAW code, using revPBE, a GGA functional, with spin. DFT starts from a learned potential's guess (PET-MAD or PET-OMat) where that lies near the starting structure, and from the starting structure too where the guess goes far. A few collinear magnetic orders are tried wherever a moment survives, and the relaxation keeps the starting symmetry unless such an order lowers it. All this is at 0 K, for perfectly ordered crystals, without zero-point energy, spin–orbit coupling, a Hubbard U or long-range dispersion forces."}, "values": {"volume_Å3_per_atom": 19.3, "density_g_per_cm3": 4.87, "formation_energy_eV_per_atom": -0.144, "band_gap_eV": 2.51, "least_direct_gap_eV": 2.51, "magnetic_order": "none"}, "structure": {"cell": {"a": 6.246, "b": 8.017, "c": 15.414}, "sites": [["Ag", "8c", 0.2287, 0.1393, 0.2088], ["I", "8c", 0.1815, 0.6068, 0.909], ["O", "8c", 0.0129, 0.705, 0.408], ["O", "8c", 0.0157, 0.5636, 0.0957], ["O", "8c", 0.2193, 0.107, 0.7957]], "relaxed_in": "revPBE", "starting_structure": "a calculated one from the Materials Project", "before_relaxation": {"space_group": "Pca2_1", "cell": {"a": 15.531, "b": 7.364, "c": 5.798}, "sites": [["Ag", "4a", 0.2039, 0.096, 0], ["Ag", "4a", 0.2084, 0.6339, 0.0308], ["I", "4a", 0.0837, 0.8596, 0.5249], ["I", "4a", 0.0894, 0.3648, 0.4359], ["O", "4a", 0.0824, 0.1827, 0.216], ["O", "4a", 0.0825, 0.5629, 0.2411], ["O", "4a", 0.0895, 0.0592, 0.7165], ["O", "4a", 0.0985, 0.6749, 0.7354], ["O", "4a", 0.1958, 0.867, 0.4099], ["O", "4a", 0.2065, 0.3626, 0.4809]]}}, "notes_on_the_results": {"notes": ["Relaxed AgIO₃: space group Pbca, 40 atoms in the primitive cell, 19.30 Å³ per atom, 4.87 g/cm³", "The crystal began in space group Pca2_1 with 40 atoms in the primitive cell, and ended within 0.03 Å of this higher symmetry.", "Neighbours: Ag has 4 O (2 at 2.41 and 2 at 2.44 Å) [AgO₄, with angles of 86 to 133°]. I has 3 O (2 at 1.84 and 1 at 1.85 Å) [IO₃ trigonal pyramid]. O1 has 1 I at 1.84 Å and 1 Ag at 2.41 Å (I–O–Ag 123°). O2 has 1 I at 1.84 Å and 1 Ag at 2.44 Å (I–O–Ag 131°). O3 has 1 I at 1.85 Å and 2 Ag at 2.41 and 2.44 Å. The shortest Ag–Ag distance is 3.37 Å.", "The strongest bonds, judged by their lengths, form layers, and the shortest contact between those is I–O at 3.08 Å.", "DFT ends in this structure both from the starting structure and from a learned potential's guess.", "Formation energy: −0.144 eV per atom, from fcc Ag (space group Fm-3m), solid I₂ (space group Cmce) and O₂ molecules.", "Magnetism: no moments survive from a start with parallel spins.", "Band gap (revPBE): 2.51 eV, direct, at Γ."]}, "run_times": {"this_calculation": ["The learned potential PET-MAD, first guess at the structure, which DFT may not use (40 atoms): 17 s on 4 vCPUs (AMD EPYC).", "revPBE single point, 2 runs (40 atoms, 18 k-points, spin-polarised): 72 to 78 s each on 4 vCPUs (AMD EPYC).", "revPBE relaxation, 4 runs (40 atoms): from 25 s (12 k-points, 2 steps) to 3.0 min (18 k-points, 12 steps) on 16 vCPUs, summing to 4.4 min.", "revPBE relaxation (40 atoms, 8 k-points, 5 steps): 29 s on 4 vCPUs (AMD EPYC).", "revPBE single point with band energies (40 atoms, 12 k-points, bands at 80 k-points): 92 s on 16 vCPUs (Intel Xeon).", "revPBE single point with band energies (40 atoms, 12 k-points, bands at 7 k-points): 33 s on 4 vCPUs (AMD EPYC).", "Together these used 1.8 vCPU-hours."]}}